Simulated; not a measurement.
{"kind": "the pinning of a ferroelectric domain wall by a point defect", "material": "Hf₀.₅Zr₀.₅O₂ (ordered, in planes that alternate along c)", "phase": "the polar orthorhombic phase (Pca2₁), with its long axis a, its polar and spacer layers of oxygen stacked along b, and its polar axis c. Its non-polar parent is taken as the cubic fluorite", "condition": "on its own relaxed lattice", "wall": "180° wall on (100), with the tetragonal pattern kept and the polar layers in register", "domains": "B is A under the operation (−a,b,−c) about a cation's site of the cubic fluorite. The tetragonal pattern is the oxygen columns' alternating shift along a.", "route": "As the wall moves, each oxygen stays within its own tetrahedron of cations.", "defect": "Gd in place of Hf, with a charge of −1", "site": "at (0, 0, 0) of the non-polar parent's cell", "method": "Plane-wave PAW DFT at 0 K, with no applied field and no zero-point energy, in our DFT code, whose builds are named with the runs below. The main method is r²SCAN+rVV10, on whose forces the structures were relaxed. The periodic cell has 192 sites and two walls, and is 42 Å long. Its vectors are held at the clean cell's, midway through a step. The defect repeats every 7.1 Å along the wall, one to 51 Å², and every energy is for that area. A uniform background balances its charge, with no correction. Its images make a charged sheet, whose field can attract a wall that is more polarisable than a domain. One wall was put at 6 places, 2.6 Å apart. At each, the defect began on its own site, wherever the switching had carried that, and its diffusion wasn't searched. Deep in a domain the defect lies 11.8 Å or more from either wall. Each time DFT relaxed it, the learned potential PET-MAD then relaxed 11 shaken copies, and DFT tried the lowest other forms that it found, and those from the wall's other places, if any. PET-MAD also relaxed up to 10 starts each time with one nearby oxygen moved by about 1 Å. DFT tried up to three low forms from those, and any like forms from the other places, short of a hop, which lowered none of the structures. A wall's stated distance leaves out any slide or lean of under a fifth of a step. At its lowest place, the host's moves and any empty site count from a clean cell whose wall lies only about there, which can shift them by 0.1 Å or more. A climbing elastic band joins each place to the next. It began on the clean wall's path, and on another too where PET-MAD found a lower one from other orders of the moving rows. The values in r²SCAN, PBEsol, LDA and HSE06 are single points on the main method's structures, stretched to each one's own lattice, which tend to agree better than separate relaxations would. Our DFT code's energies are on a shifted 2×2×1 k-mesh, at a cutoff of 540 eV (510 in HSE06). Its search for lower electronic states was on for each of those points, which were closed shells, without spin. Gd's 4f shell is held in the core, as in a 3+ ion.", "numerical_checks": "For 55 cases in AlN, GaN and ZnO, a cell of 1.5 or 2 times the area, with longer columns, changed 54 bindings by 0.012 eV on average (7% of their mean size, and 0.15 eV at most, though some under 0.04 eV rose by half or more), and one by 0.22 eV, or 46% (GaN's N vacancy with a charge of +3, which took another form in the wider cell). But the barrier through the defect, less the clean wall's, fell in 46 of the 47 that have one, on average by about 100% of its mean size, and in nine enough to change its sign. For three defects in PbTiO₃, at 2.25 times the area, those two changes were 27% and 87%. For six at HfO₂'s Pbca wall, at twice the area, they were 7% and 104%, and for a charged vacancy the second changed sign. At another of HfO₂'s (010) walls three bindings fell by 8 to 38%, most for a charged vacancy that had held the wall partway through a step. So barriers, and such bindings, hold only for the cell that is named. Other walls of fluorites, and the niobates, hadn't been compared so. In 16 cases VASP's bindings on the same structures differed by 4% on average. Three times as many shaken copies changed none of 15 defects in AlN, HfO₂ and PbTiO₃ by over 1 meV, but shakes can miss a lower form altogether. Only fluorites can have had such starts, and the method says if they did. ", "series": ["The 180° wall on (100), with the tetragonal pattern kept and the polar layers in register, moving so that each oxygen stays within its own tetrahedron of cations, in Hf₀.₅Zr₀.₅O₂ (ordered, in planes that alternate along c), on its own relaxed lattice, with a defect at (0, 0, 0) of the non-polar parent's cell, in a supercell of 192 sites, changing the defect", "The 180° wall on (100), with the tetragonal pattern kept and the polar layers in register, moving so that each oxygen stays within its own tetrahedron of cations, with Gd in place of a cation, with a charge of −1, at (0, 0, 0) of the non-polar parent's cell, in a supercell of 192 sites, changing the crystal"], "lab_check": "No measured wall energy, barrier or binding energy was found for HfO₂ or ZrO₂, so these values are unchecked. Of the first twelve 180° walls calculated in Hf₀.₅Zr₀.₅O₂, the main method's lowest is the one that is locally Pbca, which is the one that has been imaged (PMC8814215). That is a weak test, since earlier calculations agree. A preprint's line scans find more La at two of HfO₂'s walls than in the domains (arXiv:2603.15041), and our mark, set beforehand, was that La paired with a vacancy binds by over 0.05 eV at more than half of the walls. It does so at four of the six that were calculated, one of them by only 0.07 eV, and the other two give no binding, since the vacancy hops. That too is weak, as it tests only a sign, and our rule for telling a hop was settled after those runs.", "doubts": ["A free wall's step shifts one domain by 0.6 Å against the other. The fixed cell hinders that, which favours places midway through a step.", "Some of these results are doubtful; see the notes after them."], "frame": "The wall lies in the xy plane, with the domain A above it and B below, and a step moves it upwards, so that B grows. From the non-polar parent, A's cations are shifted against its anions towards +x, and B's towards −x, and at a 90° wall both towards +z as well. A row is a line of atoms along x.", "meanings": "The binding energy is how far the lowest of the wall's places lies below the defect deep in the domain that it prefers. It's about zero or negative for a defect that repels the wall. The highest climb is the largest rise from any place to a later one as the wall passes, where steps beyond those calculated are taken to have the clean barrier.", "binding_energy_eV": {"r²SCAN+rVV10": -0.017, "r²SCAN": -0.014, "PBEsol": -0.01, "LDA": -0.017, "HSE06": 0.002}, "energy_deep_in_B_less_that_deep_in_A_eV": {"r²SCAN+rVV10": -0.033, "r²SCAN": -0.032, "PBEsol": -0.027, "LDA": -0.029, "HSE06": -0.026}, "clean_wall's_barrier_eV": {"r²SCAN+rVV10": 0.281, "r²SCAN": 0.292, "PBEsol": 0.294, "LDA": 0.293, "HSE06": 0.297}, "barrier_of_the_step_through_the_defect_upwards_and_downwards_eV": {"r²SCAN+rVV10": [0.027, 0.025], "r²SCAN": [0.019, 0.019], "PBEsol": [0.041, 0.042], "LDA": [0.054, 0.054], "HSE06": [0.021, 0.021]}, "highest_climb_to_pass_the_defect_upwards_and_downwards_eV": {"r²SCAN+rVV10": [0.352, 0.37], "r²SCAN": [0.363, 0.377], "PBEsol": [0.36, 0.371], "LDA": [0.356, 0.374], "HSE06": [0.361, 0.36]}, "agreement": "Every method puts the defect's binding energy to the wall within 0.02 of zero. The methods agree on the sign of the barrier of the step through the defect, as the mean of its two directions, less the clean wall's, and span 13% of the largest value. The methods agree on the sign of the highest climb to pass the defect, in the harder direction, less the clean wall's barrier, and span 28% of the largest value.", "as_the_wall_passes": {"states": ["defect deep in A", "wall 6.6 Å below the defect", "top of band 1", "wall 3.9 Å below the defect", "top of band 2", "wall 1.3 Å below the defect", "top of band 3", "wall 1.3 Å above the defect", "top of band 4", "wall 3.9 Å above the defect", "top of band 5", "wall 6.6 Å above the defect", "defect deep in B"], "energies_eV": {"r²SCAN+rVV10": [0.0, 0.042, 0.337, -0.015, 0.284, 0.16, 0.187, 0.161, 0.284, -0.016, 0.337, 0.046, -0.033], "r²SCAN": [0.0, 0.041, 0.345, -0.018, 0.302, 0.17, 0.189, 0.171, 0.303, -0.018, 0.345, 0.045, -0.032], "PBEsol": [0.0, 0.035, 0.343, -0.016, 0.293, 0.156, 0.197, 0.155, 0.295, -0.017, 0.343, 0.039, -0.027], "LDA": [0.0, 0.036, 0.345, -0.012, 0.284, 0.143, 0.197, 0.143, 0.284, -0.013, 0.344, 0.039, -0.029], "HSE06": [0.0, 0.031, 0.332, -0.027, 0.283, 0.153, 0.174, 0.153, 0.284, -0.028, 0.333, 0.035, -0.026]}}, "in_r²SCAN+rVV10": {"clean_wall_energy_mJ_per_m2": 250, "single_domain": {"lattice_Å": {"a": 5.251, "b": 5.039, "c": 5.063}, "change_of_polarisation_as_the_wall_passes_by_Berry_phases_µC_per_cm2": 107.8}, "deep_in_A": {"Gd in place of Hf": {"distances_to_the_nearest_counter_ions_Å": [2.17, 2.25, 2.3, 2.31, 2.32, 2.36, 2.37, 3.16], "Bader_charge": 2.2}, "furthest_move_of_a_host_atom": "O, by 0.22 Å"}, "deep_in_B": {"Gd in place of Hf": {"distances_to_the_nearest_counter_ions_Å": [2.17, 2.25, 2.3, 2.31, 2.32, 2.36, 2.37, 3.16], "Bader_charge": 2.2}, "furthest_move_of_a_host_atom": "O, by 0.22 Å"}, "at_the_lowest_of_the_wall's_places": {"Gd in place of Hf": {"distances_to_the_nearest_counter_ions_Å": [2.19, 2.25, 2.29, 2.29, 2.34, 2.38, 2.4, 2.9], "Bader_charge": 2.21}, "furthest_move_of_a_host_atom": "O, by 0.23 Å"}}, "from_the_last_filled_level_to_the_first_empty_one_on_the_k-mesh_deep_in_A_deep_in_B_and_at_the_lowest_place_eV": {"about": "The charged sheet bends the bands across this cell, which can narrow these by 1 eV or more, and in a squat cell its images can widen them. So they're neither the crystal's gap nor a lone defect's level.", "r²SCAN+rVV10": [3.97, 4.08, 3.8], "HSE06": [5.02, 5.14, 4.87], "with_the_walls_and_no_defect": {"r²SCAN+rVV10": 4.38, "HSE06": 5.51}}, "structure_in_r²SCAN+rVV10": {"about": "The atoms within 3.9 Å of the defect at the lowest of the wall's places, in Å from it.", "atoms": ["Gd 0.000 0.000 0.000", "O -0.904 -1.736 0.972", "O 1.307 1.150 1.420", "O -0.800 -0.991 -1.904", "O 1.986 -0.942 -0.654", "O -1.317 1.515 -1.210", "O -1.307 1.102 1.652", "O 1.290 1.481 -1.378", "O 1.566 -1.503 1.929", "O -3.241 -0.893 -0.592", "Zr 2.543 0.081 -2.363", "Zr 2.480 2.425 0.272", "Zr -2.564 0.088 -2.365", "Zr -2.521 2.410 0.263", "Hf 0.019 2.410 2.608", "O -0.723 3.379 0.825", "Hf -0.020 2.410 -2.699", "Zr 2.542 -2.629 0.263", "Zr -2.582 -2.614 0.272", "Hf -0.023 -2.710 2.568", "Hf -0.023 -2.628 -2.698", "Zr 2.462 0.044 2.909", "Zr -2.552 0.046 2.915"]}, "notes_on_the_results": {"doubts": ["By symmetry the defect's site is alike in both domains, so the 0.03 eV between them comes from the cell's size, the walls' potential or a missed form.", "The clean barrier in this cell is 11% below that of the same wall in its narrowest cell, for equal areas."]}, "run_times": ["r²SCAN+rVV10 relaxation of the unit cell in our DFT code, with starts or steps proposed by the learned potential PET-MAD, and its Berry phases (12 atoms): 55 s on 8 vCPUs (AMD EPYC).", "r²SCAN+rVV10 relaxations and elastic bands of a clean wall in our DFT code, with starts or steps proposed by the learned potential PET-MAD and a rough term for long-range fields (96 atoms): 2,003 s on 16 vCPUs (AMD EPYC).", "r²SCAN+rVV10 single points in our DFT code, with a search for lower electronic states, 3 runs (96 to 192 atoms): 882 to 2,481 s each on 16 vCPUs (AMD EPYC, Intel Xeon).", "r²SCAN+rVV10 relaxations and elastic bands of the clean wall in the defect's cell, in our DFT code, with starts or steps proposed by the learned potential PET-MAD (192 atoms): 2,505 s on 32 vCPUs (AMD EPYC).", "r²SCAN+rVV10 relaxations of the defect with the wall at one place, in our DFT code, with starts or steps proposed by the learned potential PET-MAD, 8 runs (192 atoms): 307 to 887 s each on 16 vCPUs (AMD EPYC, Intel Xeon).", "r²SCAN+rVV10 relaxations in our DFT code, where the defect's forms at the wall's places differed, from each other's: 9 s on 16 vCPUs (Intel Xeon).", "a search by the learned potential PET-MAD for forms of the defect with one anion moved far, and r²SCAN+rVV10 relaxations in our DFT code of any low ones, 8 runs: 104 to 272 s each on 16 vCPUs (AMD EPYC, Intel Xeon).", "r²SCAN+rVV10 elastic bands of one step of the wall, in our DFT code, with starts or steps proposed by the learned potential PET-MAD, 5 runs (192 atoms): 1,249 to 2,121 s each on 16 vCPUs (AMD EPYC, Intel Xeon).", "r²SCAN relaxation of the unit cell in our DFT code, with starts or steps proposed by the learned potential PET-MAD, and its Berry phases (12 atoms): 61 s on 8 vCPUs (AMD EPYC).", "r²SCAN single points in our DFT code, with a search for lower electronic states, 2 runs (192 atoms): 1,176 to 7,777 s each on 16 vCPUs (AMD EPYC, Intel Xeon).", "PBEsol relaxation of the unit cell in our DFT code, with starts or steps proposed by the learned potential PET-MAD, and its Berry phases (12 atoms): 62 s on 8 vCPUs (AMD EPYC).", "PBEsol single points in our DFT code, with a search for lower electronic states, 2 runs (192 atoms): 437 to 3,192 s each on 16 vCPUs (Intel Xeon).", "LDA relaxation of the unit cell in our DFT code, with starts or steps proposed by the learned potential PET-MAD, and its Berry phases (12 atoms): 55 s on 8 vCPUs (AMD EPYC).", "LDA single points in our DFT code, with a search for lower electronic states, 2 runs (192 atoms): 300 to 2,448 s each on 16 vCPUs (AMD EPYC, Intel Xeon).", "HSE06 relaxation of the unit cell in our DFT code, with starts or steps proposed by the learned potential PET-MAD (12 atoms): 60 s on 8 vCPUs (AMD EPYC).", "HSE06 single points in our DFT code, with a search for lower electronic states, 2 runs (192 atoms): 170 to 321 s each on one H100."]}